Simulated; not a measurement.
{"formula": "Zr3Co2Ru", "space_group": "Cmmm", "property": "Mössbauer parameters", "of": {"nucleus": "99Ru"}, "method": {"name": "r²SCAN", "program": "dft", "known_error": "In our tests its isomer shifts missed 11 measured ones by 0.06 mm/s on average, of a range of 1.9."}, "notes": ["The parameters are for atoms at rest. Velocities are for the γ ray of 89.4 keV. The coupling is eQVzz, for the excited level's tabulated quadrupole moment Q of +231 mb (Stone, IAEA, INDC(NDS)-0833, 2021).", "The hyperfine field rests on the calculated magnetic order, leaves out its orbital and dipolar parts, which can be as large, and isn't given as a value. In our tests on two oxides, with parallel spins, it was 0.9 and 2.9 times the measured one.", "The isomer shift is against Ru metal, from the density at the nucleus by a straight line that is fitted to the measured shifts of 11 sites. Four of those are complex ions, which we calculated in salts of our own choice. We haven't compared this nucleus's calculated couplings with measured ones.", "The gradients are those of the magnetic state, whose order, uneven filling of the orbitals or slight distortion can give a site a gradient or an asymmetry that the structure's symmetry forbids.", "Where the asymmetry is near 1, the signs and Vzz's axis say little.", "The remaining notes are on the crystal's structure and ground state.", "r²SCAN puts the magnetic metals Cr, Fe and Co too low in energy beside many of their compounds, so one that has been made can seem unstable, most of all where that element is among its competing phases.", "r²SCAN can give a metal moments that are too large, or that the real one lacks, and can choose the wrong order."], "structure": {"cell": {"a": 4.573, "b": 13.736, "c": 3.215}, "sites": [["Zr", "2a", 0, 0, 0], ["Zr", "4i", 0, 0.3315, 0], ["Co", "4j", 0, 0.1661, 0.5], ["Ru", "2c", 0.5, 0, 0.5]], "relaxed_in": "r²SCAN", "starting_structure": "a calculated one from the Alexandria database"}, "values": {"sites": {"Ru": {"isomer_shift_mm_per_s": 0.11, "quadrupole_coupling_mm_per_s": -0.1, "Vzz_1e21_V_per_m2": -1.35, "asymmetry": 0.83, "Vzz_axis": "along b", "contact_hyperfine_field_T": null}}}, "ground_state": {"method": "r²SCAN", "program": "dft", "energy_above_hull_meV_per_atom": 8, "magnetic_order": "ferromagnetic"}, "notes_on_the_results": {"notes": ["At Ru the calculation gives a contact hyperfine field of +16.0 T, counted as positive along the crystal's net spin moment.", "By Löwdin's projections, Ru's d orbitals hold 7.43 electrons, and dxy + dx²−y² − (dxz + dyz)/2 − dz² is −0.01, with z along the axis of Vzz. These counts move charge from anions to cations, so they compare only between sites with like neighbours, and to about 0.03 electron. A positive imbalance makes Vzz more positive, but uneven p orbitals, which aren't counted, often outweigh it."]}, "run_times": {"this_property": ["r²SCAN single point with electric field gradients, 2 runs (6 atoms, spin-polarised): 38 s (1,920 k-points) and 77 s (3,900 k-points) on 16 vCPUs (Intel Xeon).", "r²SCAN single point (6 atoms, 864 k-points, spin-polarised): 79 s on 4 vCPUs (Intel Xeon).", "Together these used 36 vCPU-minutes."]}}